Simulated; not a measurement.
{"material": "HfZn₂ on 4H-SiC(0001)", "family": "contacts to silicon carbide", "design": {"semiconductor": "4H-SiC", "face": "(0001)", "contact": "HfZn2"}, "name": "HfZn₂ on 4H-SiC(0001)", "semiconductor": "4H-SiC", "semiconductor_face": "(0001)", "contact": "HfZn2", "contact_structure": "relaxed from COD 7221109", "contact_space_group": "Fd-3m", "spin": "none, so any magnetic order is left out", "terminating_element": null, "segregated_element": null, "method": "Periodic cells of alternating semiconductor and contact, each with two interfaces and its own orientation of the contact, which takes the strain. The learned potential PET-MAD chose each cell's endings and arrangement. Our DFT code then relaxed all but the semiconductor's middle in r²SCAN (PAW, 480 eV). A barrier joins r²SCAN's Fermi level to the bulk's HSE06 band edges through the electrostatic potential in that middle, with spin–orbit coupling in the valence edge. It is the named face's, and the interface energy is the mean of that face's and the opposite one's. The interface energy is against the bulk semiconductor and the strained contact, whose strain energy is the learned potential's, at the chemical potentials given, which are in the middle of any range that is left free, and against the pure element for any added atoms. That with no reservoir has each cell at the potentials that favour it least, of those that the two crystals allow. A relaxation has settled once its forces are under 0.12 eV/Å and the next step promises under 0.03 eV, or once they are under 0.35 eV/Å and two steps have gained under 0.03 eV.", "check_against_measurements": {"summary": "This method failed its comparison with measurements on such contacts. Against 8 published barriers of cleanly laid or reacted contacts on bare 6H-SiC, it was 0.39 eV off (root mean square), and 0.18 eV too high on average. Seven more, on oxygen-covered 3C-SiC, were 0.71 eV too low. Over all 15, the difference between two contacts was 0.51 eV off, which is worse than the 0.41 eV of predicting none, and had the right sign in only 12 of 23 pairs that differ by 0.2 eV or more. Most compounds, and interface energies, are unchecked. The calculated gaps are 0.11 to 0.14 eV under the measured ones in Hara's thesis (Kyoto University). So these values are this method's, and aren't known to be a real contact's.", "properties": {}}, "notes": ["with one cell, the barrier is that of the arrangement found, and another search could give a different one", "on this polar face the barrier is rough, as the potential's slope in the semiconductor's middle is followed in a straight line to the face", "every interface is clean and at 0 K; the search lets the outer 3 to 4 Å of each crystal mix, which for a reactive metal can take up most or all of the contact, as that may be only 11 Å thick", "the search is short and can miss the lowest arrangement, and the barriers have no image lowering or band bending", "the k-mesh is shifted to leave out the zone's centre, so states at a band's very edge aren't sampled; a negative barrier means that the Fermi level lies in the band, and its size is rough", "VASP supplied the band edges' small steps from the k-mesh to the true extrema, and the spin–orbit shift", "the search could add or remove outer atoms, so the element that meets the contact needn't be the one that usually ends this face"], "electron_barrier_eV": 1.25, "hole_barrier_eV": 1.88, "hse06_band_gap_eV": 3.14, "interface_energy_J_per_m2": 0.82, "interface_energy_with_no_reservoir_J_per_m2": 1.19, "values_are": "means over the cells", "cells_without_a_result": 0, "barrier_standard_error_eV": 0.27, "barrier_standard_error_is": "from the 0.27 eV by which such a contact's cells usually scatter", "chemical_potentials_against_the_elements_eV": {"Si": -0.36, "C": -0.36, "Hf": -0.38, "Zn": -0.19}, "cells": [{"contact_face": "(111)", "contact_strains_percent": [3.5, 3.5], "area_angstrom2": 24.6, "formula": "C27Hf9Si27Zn12", "electron_barrier_eV": 1.25, "hole_barrier_eV": 1.88, "interface_energy_J_per_m2": 0.82, "rough_electron_barrier_at_the_opposite_face_eV": 0.56, "k_mesh": [6, 6, 1], "largest_force_eV_per_angstrom": 0.07, "relaxation_settled": true, "thickest_mixed_layer_angstrom": 0.0, "contact_atoms": 21, "contact_atoms_over_3.6_angstrom_from_the_semiconductors": 15, "structure_from_the_learned_potential": {"lattice_angstrom": [[0.0, 5.327, 0.0], [-4.614, -2.664, 0.0], [-1.534, -0.873, 37.13]], "species": ["Zn", "Zn", "Zn", "Hf", "Hf", "Hf", "C", "C", "C", "Si", "Si", "Si", "C", "C", "C", "Si", "Si", "Si", "C", "C", "C", "Si", "Si", "Si", "C", "C", "C", "Si", "Si", "Si", "C", "C", "C", "Si", "Si", "Si", "C", "C", "C", "Si", "Si", "Si", "C", "C", "C", "Si", "Si", "Si", "C", "C", "C", "Si", "Si", "Si", "C", "C", "C", "Si", "Si", "Si", "Hf", "Zn", "Hf", "Zn", "Zn", "Zn", "Hf", "Zn", "Hf", "Zn", "Zn", "Zn", "Hf", "Zn", "Hf"], "cartesian_positions_angstrom": [[-3.85, -0.415, -14.345], [-3.865, 2.193, -14.344], [-1.505, 3.539, -14.344], [-1.538, 0.883, -12.41], [-4.613, 0.884, -12.01], [-3.075, 3.548, -12.005], [-1.538, 2.66, -10.405], [-4.619, -2.664, -10.406], [-3.075, 0.001, -10.404], [-1.539, -0.861, -9.746], [-3.052, 1.76, -9.745], [-0.026, 1.76, -9.745], [-3.078, 1.775, -7.872], [-1.539, 4.436, -7.873], [-4.613, -0.89, -7.872], [-3.076, 3.55, -7.234], [-4.614, 0.886, -7.234], [-1.538, 0.886, -7.23], [-1.538, 0.887, -5.353], [-3.076, -1.777, -5.354], [-4.614, 0.887, -5.354], [-4.614, -0.889, -4.718], [-1.538, 4.438, -4.718], [-3.076, 1.775, -4.718], [-4.614, -0.888, -2.836], [-1.538, 4.44, -2.836], [-3.076, 1.776, -2.836], [-3.076, 0.0, -2.205], [0.0, 0.0, -2.205], [-1.538, 2.664, -2.205], [-3.076, 0.0, -0.312], [0.0, 0.0, -0.312], [-1.538, 2.664, -0.312], [-4.614, -0.888, 0.312], [-1.538, 4.44, 0.312], [-3.076, 1.776, 0.312], [-4.614, -0.888, 2.199], [-1.538, 4.44, 2.199], [-3.076, 1.776, 2.199], [-1.538, 0.888, 2.83], [-3.076, -1.776, 2.83], [-4.614, 0.888, 2.83], [-1.535, 0.89, 4.729], [-3.075, -1.777, 4.729], [-4.615, 0.891, 4.729], [-4.609, -0.883, 5.348], [-1.542, 4.443, 5.348], [-3.075, 1.772, 5.348], [-3.074, 1.768, 7.245], [-4.605, -0.881, 7.244], [-1.545, 4.444, 7.244], [-4.613, 2.665, 7.841], [-1.537, 2.665, 7.855], [-3.074, 0.001, 7.907], [-4.615, 2.665, 9.723], [-1.54, 2.665, 9.737], [-3.077, 0.0, 9.846], [-1.477, 4.42, 10.407], [-0.049, 1.735, 10.407], [-3.091, 1.84, 10.409], [-3.071, 0.001, 12.358], [-1.535, 2.666, 12.57], [-4.608, 2.663, 12.824], [-2.286, 1.352, 14.721], [-0.011, 2.673, 14.723], [-2.289, 3.983, 14.722], [-4.607, 2.669, 16.121], [-3.067, 0.007, 16.737], [-1.531, 2.668, 17.232], [-3.841, -1.328, 18.76], [-3.84, 1.346, 18.762], [-1.524, 0.01, 18.761], [-1.532, 2.671, 20.264], [-4.607, 2.674, 20.811], [-3.067, 0.007, 21.349]]}, "structure_relaxed_in_r2scan": {"lattice_angstrom": [[0.0, 5.327, 0.0], [-4.614, -2.664, 0.0], [-1.553, -0.89, 37.201]], "species": ["Zn", "Zn", "Zn", "Hf", "Hf", "Hf", "C", "C", "C", "Si", "Si", "Si", "C", "C", "C", "Si", "Si", "Si", "C", "C", "C", "Si", "Si", "Si", "C", "C", "C", "Si", "Si", "Si", "C", "C", "C", "Si", "Si", "Si", "C", "C", "C", "Si", "Si", "Si", "C", "C", "C", "Si", "Si", "Si", "C", "C", "C", "Si", "Si", "Si", "C", "C", "C", "Si", "Si", "Si", "Hf", "Zn", "Hf", "Zn", "Zn", "Zn", "Hf", "Zn", "Hf", "Zn", "Zn", "Zn", "Hf", "Zn", "Hf"], "cartesian_positions_angstrom": [[-3.872, -0.433, -14.389], [-3.867, 2.186, -14.391], [-1.514, 3.528, -14.388], [-1.535, 0.89, -12.286], [-4.611, 0.888, -12.032], [-3.075, 3.549, -12.044], [-1.536, 2.658, -10.392], [-4.62, -2.661, -10.392], [-3.07, 0.003, -10.391], [-1.539, -0.87, -9.757], [-3.059, 1.768, -9.758], [-0.014, 1.765, -9.757], [-3.077, 1.776, -7.872], [-1.538, 4.438, -7.871], [-4.612, -0.887, -7.871], [-3.076, 3.551, -7.241], [-4.614, 0.888, -7.242], [-1.538, 0.888, -7.24], [-1.538, 0.888, -5.348], [-3.076, -1.776, -5.348], [-4.614, 0.888, -5.348], [-4.614, -0.888, -4.723], [-1.538, 4.439, -4.723], [-3.076, 1.776, -4.723], [-4.614, -0.888, -2.836], [-1.538, 4.44, -2.836], [-3.076, 1.776, -2.836], [-3.076, 0.0, -2.205], [0.0, 0.0, -2.205], [-1.538, 2.664, -2.205], [-3.076, 0.0, -0.312], [0.0, 0.0, -0.312], [-1.538, 2.664, -0.312], [-4.614, -0.888, 0.312], [-1.538, 4.44, 0.312], [-3.076, 1.776, 0.312], [-4.614, -0.888, 2.199], [-1.538, 4.44, 2.199], [-3.076, 1.776, 2.199], [-1.538, 0.888, 2.83], [-3.076, -1.776, 2.83], [-4.614, 0.888, 2.83], [-1.532, 0.89, 4.72], [-3.074, -1.778, 4.72], [-4.613, 0.892, 4.72], [-4.605, -0.881, 5.349], [-1.542, 4.444, 5.349], [-3.071, 1.77, 5.35], [-3.069, 1.767, 7.235], [-4.601, -0.878, 7.234], [-1.544, 4.445, 7.234], [-4.609, 2.667, 7.831], [-1.533, 2.666, 7.86], [-3.071, 0.003, 7.916], [-4.607, 2.668, 9.688], [-1.529, 2.668, 9.729], [-3.068, 0.005, 9.86], [-1.451, 4.423, 10.424], [-0.049, 1.722, 10.425], [-3.09, 1.861, 10.422], [-3.064, 0.005, 12.37], [-1.541, 2.673, 12.592], [-4.594, 2.678, 12.814], [-2.303, 1.357, 14.739], [-0.03, 2.666, 14.735], [-2.314, 3.971, 14.745], [-4.635, 2.657, 16.153], [-3.086, 0.006, 16.758], [-1.556, 2.66, 17.25], [-3.864, -1.345, 18.791], [-3.866, 1.32, 18.8], [-1.556, -0.015, 18.8], [-1.563, 2.641, 20.292], [-4.631, 2.656, 20.843], [-3.105, -0.026, 21.463]]}}], "notes_on_the_results": {"notes": ["the search could add or remove atoms at the chemical potentials given, as if from a reservoir, and the interface energy includes what that gained; had the two crystals been their only source, with pure elements left over, the same cells would give 1.19 J/m², or less if those elements reacted in turn"]}, "run_times": ["structure search with the learned potential PET-MAD (75 atoms): 340 s on 16 vCPUs (Intel Xeon).", "r²SCAN relaxation in our DFT code (75 atoms): 143 s on 16 vCPUs (AMD EPYC).", "r²SCAN single point in our DFT code (75 atoms): 163 s on 16 vCPUs (AMD EPYC)."]}